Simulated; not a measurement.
{"formula": "ZnSb", "space_group": "Pbca", "property": "Seebeck coefficient against doping and temperature", "of": {"carriers": "holes"}, "method": {"name": "Boltzmann equation at a constant relaxation time, on r²SCAN's bands with spin–orbit coupling", "program": "The DFT code and BoltzTraP2 26.3.1", "known_error": "In our tests on 18 doped crystals with gaps under 1 eV in r²SCAN, it missed 76 measured coefficients by 24 μV/K in the median, and nine in ten by under 100. Our checks add no k-points between the lines that a note describes, so a value can occasionally be off by several times what they show, above all where many bands cross near an edge, as in a supercell."}, "notes": ["The undoped values hang on the gap, and the coefficient above all on the assumption that electrons and holes have the same relaxation time. At 300 K they hold only for a perfect crystal, since a real one's defects can outnumber so few carriers.", "Each mass is that of one parabolic band with as many holes and the same conductivity or Seebeck coefficient. Those are of the holes alone, and count the undoped crystal's own among them.", "The values without an axis are for grains of all orientations side by side.", "While one sign of carrier conducts, the coefficient depends on how the relaxation time changes with energy, and not on its length. The second set of values has scattering in proportion to the density of states, which in doped crystals missed measurements by more, nearly always falling short, and sometimes had the wrong sign.", "Doping only moves the Fermi level in the static crystal's bands, which is crude at 10²¹ per cm³. Phonon drag and polarons are left out, and whether the crystal can be so doped or so heated isn't calculated."], "caution": "Some of these results are doubtful; see the notes after them.", "values": {"net_doping_per_cm3": [1e+18, 1e+19, 1e+20, 1e+21], "seebeck_coefficient_microvolt_per_K": {"300 K": [362, 177, 56, null], "600 K": [79, 252, 107, null], "900 K": [-56, 114, 148, null]}, "seebeck_coefficient_with_scattering_by_density_of_states_microvolt_per_K": {"300 K": [309, 129, 23, null], "600 K": [null, 201, 55, null], "900 K": [null, 172, 85, null]}, "seebeck_coefficient_by_axis_microvolt_per_K": {"a": {"300 K": [363, 177, 58, null], "600 K": [84, 255, 111, null], "900 K": [-56, 118, 153, null]}, "b": {"300 K": [370, 186, 62, null], "600 K": [-126, 249, 118, null], "900 K": [-209, -13, 164, null]}, "c": {"300 K": [360, 175, 52, null], "600 K": [172, 252, 100, null], "900 K": [39, 168, 139, null]}}, "conductivity_over_relaxation_time_1e18_per_ohm_m_s": {"300 K": [0.13, 1.3, 10, null], "600 K": [0.3, 1.2, 9.8, null], "900 K": [1.5, 1.8, 9.1, null]}, "conductivity_over_relaxation_time_by_axis_1e18_per_ohm_m_s": {"a": {"300 K": [0.12, 1.1, 9.3, null], "600 K": [0.26, 1.0, 8.8, null], "900 K": [1.3, 1.6, 8.3, null]}, "b": {"300 K": [0.058, 0.57, 5.3, null], "600 K": [0.2, 0.57, 5.1, null], "900 K": [1.2, 1.1, 5.0, null]}, "c": {"300 K": [0.23, 2.2, 16, null], "600 K": [0.43, 1.9, 15, null], "900 K": [2.0, 2.6, 14, null]}}, "undoped_seebeck_coefficient_microvolt_per_K": {"300 K": null, "600 K": -99, "900 K": -79}, "undoped_seebeck_coefficient_with_scattering_by_density_of_states_microvolt_per_K": {"300 K": null, "600 K": null, "900 K": null}, "undoped_seebeck_coefficient_by_axis_microvolt_per_K": {"a": {"300 K": -143, "600 K": -94, "900 K": -79}, "b": {"300 K": -454, "600 K": -292, "900 K": -228}, "c": {"300 K": null, "600 K": null, "900 K": 18}}, "undoped_conductivity_over_relaxation_time_1e18_per_ohm_m_s": {"300 K": 0.0039, "600 K": 0.29, "900 K": 1.5}, "undoped_conductivity_over_relaxation_time_by_axis_1e18_per_ohm_m_s": {"a": {"300 K": 0.0034, "600 K": 0.25, "900 K": 1.3}, "b": {"300 K": 0.0031, "600 K": 0.23, "900 K": 1.3}, "c": {"300 K": null, "600 K": 0.37, "900 K": 1.9}}, "undoped_carriers_of_each_sign_per_cm3": {"300 K": 1.3e+16, "600 K": 1.1e+18, "900 K": 6.9e+18}, "fermi_level_below_the_valence_band_top_eV": {"300 K": [-0.04, 0.03, 0.18, null], "600 K": [-0.12, -0.02, 0.17, null], "900 K": [-0.12, -0.07, 0.14, null]}, "conductivity_mass_in_electron_masses": {"300 K": [0.21, 0.22, 0.27, null], "600 K": [0.24, 0.25, 0.29, null], "900 K": [0.27, 0.28, 0.31, null]}, "seebeck_mass_in_electron_masses": {"300 K": [0.36, 0.36, 0.4, null], "600 K": [0.38, 0.39, 0.42, null], "900 K": [0.41, 0.41, 0.44, null]}, "highest_power_factor_over_relaxation_time_1e10_W_per_m_K2_s": {"300 K": 4.2, "600 K": 11, "900 K": 22}, "doping_at_that_power_factor_per_cm3": {"300 K": 2e+19, "600 K": 6e+19, "900 K": 8e+20}, "seebeck_coefficient_at_that_power_factor_microvolt_per_K": {"300 K": 138, "600 K": 135, "900 K": 71}, "with_a_coefficient_of_at_least_100_microvolt_per_K": {"highest_power_factor_over_relaxation_time_1e10_W_per_m_K2_s": {"900 K": 20}, "doping_at_that_power_factor_per_cm3": {"900 K": 2e+20}, "seebeck_coefficient_at_that_power_factor_microvolt_per_K": {"900 K": 123}}, "gap_of_these_bands_eV": 0.34}, "structure": {"cell": {"a": 6.218, "b": 7.732, "c": 8.136}, "sites": [["Zn", "8c", 0.0366, 0.1041, 0.1267], ["Sb", "8c", 0.1416, 0.5832, 0.8913]], "relaxed_in": "r²SCAN", "starting_structure": "a measured one from the Crystallography Open Database"}, "ground_state": {"method": "r²SCAN", "program": "dft", "energy_above_hull_meV_per_atom": 1, "magnetic_order": "none"}, "notes_on_the_results": {"notes": ["The undoped crystal's own electrons and holes change the coefficient by 10 μV/K or more up to 10¹⁹ per cm³ at 600 K and up to 10¹⁹ at 900 K, and the second set's often at heavier doping and lower temperature too. Those values, of which some even have their sign reversed, hang on the gap, and on giving electrons and holes the same relaxation time. r²SCAN usually makes a gap too narrow.", "The bands have a gap of 0.34 eV, against a gap of 0.36 eV without spin–orbit coupling.", "Within 0.3 eV of their top, the valence bands have maxima at a point near k = (0.43, 0, 0) (2 valleys). Here k is in the reciprocal axes of the conventional cell. Valleys with a barrier of under 15 meV between them count as one. Where two bands cross, the interpolation can make the crossing look like a valley.", "The sums count the calculated bands' states within 1.2 eV of the band edges, with BoltzTraP2's limit on the Fermi function's argument (fd._FD_XMAX) set to 60. For the second set, our script finds the mean squared velocity at each energy in bins of 0.005 meV, on up to eight randomly shifted k-meshes.", "BoltzTraP2 interpolated the bands from 1,752 k-points that symmetry leaves distinct, and misses further points near the edges by about 4 meV. The crystal's lattice planes lie up to 8.1 Å apart, so each k-point near a band edge was put on a line of 16 across the zone, at right angles to those planes. As a check, the sums were repeated with lines of half as many, and with a Fourier series that is smoother from one line to the next, each time with other random shifts. That changes the given tables of Seebeck coefficients and conductivities by 5% or less, with a coefficient's size taken as at least 86 μV/K and at most 500. Any that it changes by over 5%, or doesn't give, is null, as is an axis's coefficient wherever its conductivity is. So is any mass or power factor that rests on one, or itself changes by over 10%, or whose best doping isn't settled.", "A Seebeck coefficient is also null where the Fermi level would lie over 0.5 eV beyond the gap, which wasn't calculated.", "The highest power factor is sought among the dopings of 10¹⁷ to 10²¹ per cm³ that give the coefficient the carriers' own sign, and leave the Fermi level within 0.5 eV of the gap. At 900 K it is still rising at one of those limits. At 900 K its coefficient is under 100 μV/K in size, so the carriers' own conduction of heat would leave a poor thermoelectric.", "The remaining notes are on the crystal's structure and ground state.", "In r²SCAN, a gap as narrow as this crystal's is often half the real one, or less."]}, "run_times": {"this_property": ["r²SCAN+SOC single point with band energies, 5 runs (16 atoms, 48 k-points): from 26 s (bands at 26 k-points) to 1.9 min (bands at 167 k-points) on 16 vCPUs (AMD EPYC), summing to 6.7 min.", "r²SCAN+SOC single point with band energies, 7 runs (16 atoms, 48 k-points): from 3.0 min (bands at 170 k-points) to 5.9 min (bands at 171 k-points) on 16 vCPUs (Intel Xeon), summing to 28 min.", "BoltzTraP2, band interpolation and Boltzmann transport, 3 runs (16 atoms, 10 bands): from 25 s (1,752 irreducible k-points) to 43 s (1,547 irreducible k-points) on 4 vCPUs (AMD EPYC), summing to 1.7 min.", "BoltzTraP2, band interpolation and search for valleys (16 atoms, 10 bands, 563 irreducible k-points): 9 s on 4 vCPUs (AMD EPYC).", "Together these used 9.3 vCPU-hours."]}}